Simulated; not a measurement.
{"formula": "SrInPuCl6", "space_group": "P-31c", "property": "refractive index and optical absorption", "method": {"name": "r²SCAN+rVV10 by independent particles, moved to HSE06's gap, without excitons, local fields, phonons or spin–orbit coupling", "program": "dft", "known_error": "We have no test on magnets, and in our tests on 54 other crystals with direct gaps over 1.2 eV, it missed the refractive index measured below the gap by 3% on average."}, "notes": ["Spin–orbit coupling, which is left out, splits a partly filled f shell, and may change the gap and this spectrum markedly.", "The onsets share the error of HSE06's gap. We have no test on such magnets, and in our tests on four magnetic dioxides of actinides HSE06 missed the measured gap by 0.3 eV on average.", "The remaining notes are on the crystal's structure and ground state.", "A partly filled 5f shell has several states in r²SCAN, and a calculation can end in one that is up to 0.1 eV per atom above the lowest, with another gap and another ranking of the magnetic orders.", "r²SCAN puts the filled 5f levels of plutonium too high and the empty ones too low, so the real gap may be much wider than r²SCAN's, as it was by 1.5 to 2 eV in our tests of three dioxides.", "With spin–orbit coupling a gap in r²SCAN+rVV10 is usually too narrow, so it needn't be nearer the real one than the gap without.", "r²SCAN+rVV10 can choose the wrong magnetic order, or give one to a crystal that really has none."], "caution": "Some of these results are doubtful; see the notes after them.", "structure": {"cell": {"a": 7.435, "c": 12.381}, "sites": [["Sr", "2c", "1/3", "2/3", 0.25], ["In", "2b", 0, 0, 0], ["Pu", "2d", "2/3", "1/3", 0.25], ["Cl", "12i", 0.0162, 0.3726, 0.6287]], "relaxed_in": "r²SCAN+rVV10", "starting_structure": "a calculated one from the Alexandria database"}, "values": {"refractive_index_at_long_wavelengths": 1.72, "electronic_permittivity": 2.95, "refractive_index_at_589_nm": 1.75, "refractive_index_at_589_nm_by_polarisation": {"across c": 1.76, "along c": 1.72}, "birefringence_at_long_wavelengths": 0.035, "birefringence_at_589_nm": 0.037, "abbe_number": 35, "onset_of_direct_absorption_at_1_per_μm_eV": 3.56, "onset_above_band_gap_eV": 0.31, "onset_of_direct_absorption_at_10_per_μm_eV": 5.74, "direct_absorption_at_589_nm_per_μm": 0, "efficiency_of_an_ideal_solar_cell_0.5_μm_thick_by_direct_absorption_percent": 0.6}, "ground_state": {"method": "r²SCAN+rVV10", "program": "dft", "energy_above_hull_meV_per_atom": 87, "magnetic_order": "ferromagnetic", "kind_of_order_is_decided_in_this_method": false}, "notes_on_the_results": {"notes": ["Every transition is moved up by 2.17 eV, which makes the least direct gap 3.28 eV, as in HSE06. The band gap in HSE06 is 3.24 eV, and without phonons nothing is absorbed between the two.", "The transition across r²SCAN+rVV10's least direct gap, at M, is forbidden or nearly so: its Kane energy 2|p|²/m is under 0.01 eV. No transition at that point up to 3.0 eV higher has a mean Kane energy of 1 eV.", "Some polarisation reaches 1 per μm at 3.47 eV, and each has done so by 3.96 eV. But they don't all reach it at once until 4.40 eV. By axis, it is first reached at 3.49 eV across c and 4.17 eV along c.", "Up to 10 eV, the mean ε₂, smoothed by 0.1 eV, has peaks of 0.28 at 4.5 eV, 3.4 at 6.7 eV and 3.9 at 9.3 eV.", "The shift exceeds the gap that it corrects, so the strength of the absorption near the edge is uncertain. Where that absorption is strong, the index is uncertain too, even at long wavelengths. In a magnet one shift for all transitions is crude, and those within an ion's own shell, which colour many such crystals, are missing. Its magnetic order, with its orbitals, has less symmetry than the given structure, and so adds to any difference between polarisations. Domains, or warmth, would average that part out. With Pu, spin–orbit coupling could lower the edge by anything from almost nothing to about 1.2 eV, and no value from this spectrum is corrected for that. If p, d or f levels of Pu form a band edge, spin–orbit coupling mixes them, which can brighten a weak or forbidden transition, though not one that parity forbids, and can shrink the spread between polarisations. r²SCAN+rVV10 misplaces the f levels of Pu, so the transitions from or to them are unreliable.", "The order of its spins splits polarisations that the given structure makes alike, so the spread of the onsets is unsure, and the birefringence may owe something to that order.", "The remaining notes are on the crystal's structure and ground state.", "The ground state's moments on plutonium are the spins alone, without the orbital moments that spin–orbit coupling brings. The real moments on plutonium, and their order, may be quite different, or they may vanish.", "The magnetic order is undecided, since the lowest states are too close to rank with confidence. The spins lie 7.4 Å or more apart and hardly couple, so they would be paramagnetic at all but the lowest temperatures.", "A distortion to a lower symmetry strains the crystal by up to 0.4% and shifts atoms by up to 0.02 Å, which is averaged out in the structure that is given."]}, "run_times": {"this_property": ["HSE06 single point with band energies, 2 runs (18 atoms, 18 k-points, bands at 5 k-points, spin-polarised): 6.9 to 7.2 min each on 32 vCPUs (Intel Xeon).", "PBEsol+U single point, 2 runs (18 atoms, 4 k-points, spin-polarised): 17 to 40 s each on 4 vCPUs (Intel Xeon).", "PBEsol+U search for the lowest filling of the orbitals (18 atoms, 4 k-points, spin-polarised, light settings): 6.9 min on 4 vCPUs (Intel Xeon).", "r²SCAN+rVV10 single point with independent-particle optics, 2 runs (18 atoms, 60 k-points, spin-polarised): 2.3 min (1 k-point for the optics, 64 empty bands) and 24 min (136 empty bands, k·p interpolation between the k-points) on 16 vCPUs (Intel Xeon).", "Together these used 15 vCPU-hours."]}}